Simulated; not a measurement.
{"series": "Binding of C₆H₄O₂²⁻, to give Ce(III) with n × catecholate, at a net charge of +3 − 2n", "what_changes": "the number of ligands, n", "about": "These values are gathered from the members' own records, and the series may have further members that aren't given here. A pair of members is compared in the methods that have both. The methods disagree on it if two put it in opposite orders, each by more than any stated margin, and it's otherwise too close to tell if one is within that margin. Signs are counted likewise. A percentage is null where the mean size is within the margin. Agreement between methods doesn't show that they're right.", "quantities": [{"quantity": "log₁₀ K of binding, with 12 outer waters", "methods_and_checks": ["Single points in def2-TZVPD and SMD water, with any CCSD(T) in a local approximation (DLPNO) and near its basis limit, on B3LYP-D4's structures and vibrations of the lowest forms that a learned potential proposed, at 25 °C. Any CCSD(T) has ωB97M-V's outer waters. All methods share their arrangements, which scatter by about 6 kJ/mol a solute, so small differences between members may be chance. Against 553 binding constants that were measured, or follow from measured constants, ωB97M-V's values with 12 outer waters were 2.5 powers of ten off on average (50% of their mean size), with a mean error of +1.8. The other methods' average misses were: PBE0-D3(BJ) 3.3, r²SCAN-D4 2.9, CCSD(T) 2.5 (on 131). Between like-charged cases that differ only in the ion or the ligand, the 2741 changes were off by 67% of their measured mean size, and 92% of the 1754 of a power of ten or more had the right sign. Within one oxidation state, the 2708 changes were off by 67% of their measured mean size, and 92% of the 1736 of a power of ten or more had the right sign. The check of ωB97M-V, whose marks were 2 powers of ten, 50% and 85%, was missed."], "members": [{"member": "n = 1", "note": "[Ce(H₂O)₈]³⁺ + C₆H₄O₂²⁻ ⇌ [Ce(C₆H₄O₂)(H₂O)₆]⁺ + 2 H₂O.", "ωB97M-V": 14.2, "PBE0-D3(BJ)": 14.4, "r²SCAN-D4": 13.9}, {"member": "n = 2", "note": "[Ce(C₆H₄O₂)(H₂O)₆]⁺ + C₆H₄O₂²⁻ ⇌ [Ce(C₆H₄O₂)₂(H₂O)₄]⁻ + 2 H₂O.", "ωB97M-V": 7.9, "PBE0-D3(BJ)": 7.8, "r²SCAN-D4": 6.2}], "agreement": {"margin": 0.5, "all methods": {"on_each_member's_sign": {"agree": 2, "disagree": 0}, "on_each_pair's_order": {"agree": 1, "disagree": 0}}, "PBE0-D3(BJ) against ωB97M-V": {"on_each_member's_sign": {"agree": 2, "disagree": 0}, "on_each_pair's_order": {"agree": 1, "disagree": 0}, "mean_difference": 0.05, "mean_absolute_difference_as_percent_of_the_mean_size": 1.4, "mean_absolute_difference_in_changes_between_members_as_percent_of_their_mean_size": 4.8}, "r²SCAN-D4 against ωB97M-V": {"on_each_member's_sign": {"agree": 2, "disagree": 0}, "on_each_pair's_order": {"agree": 1, "disagree": 0}, "mean_difference": -1.0, "mean_absolute_difference_as_percent_of_the_mean_size": 9.0, "mean_absolute_difference_in_changes_between_members_as_percent_of_their_mean_size": 22.2}}}, {"quantity": "log₁₀ K of binding, with no outer waters", "methods_and_checks": ["Single points in def2-TZVPD and SMD water, with any CCSD(T) in a local approximation (DLPNO) and near its basis limit, on B3LYP-D4's structures and vibrations of the lowest forms that a learned potential proposed, at 25 °C. Each species' form was chosen by ωB97M-V, allowing for outer waters, and so needn't be its lowest without them, or in another method. Against 553 binding constants that were measured, or follow from measured constants, ωB97M-V's values with no outer waters were 9.3 powers of ten off on average (185% of their mean size), with a mean error of +9.3. The other methods' average misses were: PBE0-D3(BJ) 10.0, r²SCAN-D4 10.1, LC-ωPBE-D3(BJ) 10.4, CCSD(T) 9.1 (on 188). Between like-charged cases that differ only in the ion or the ligand, the 2741 changes were off by 121% of their measured mean size, and 93% of the 1754 of a power of ten or more had the right sign. Within one oxidation state, the 2708 changes were off by 120% of their measured mean size, and 93% of the 1736 of a power of ten or more had the right sign. The check of ωB97M-V, whose marks were 2 powers of ten, 50% and 85%, was missed."], "members": [{"member": "n = 1", "note": "[Ce(H₂O)₈]³⁺ + C₆H₄O₂²⁻ ⇌ [Ce(C₆H₄O₂)(H₂O)₇]⁺ + H₂O.", "ωB97M-V": 24.2, "PBE0-D3(BJ)": 24.1, "r²SCAN-D4": 25.1, "LC-ωPBE-D3(BJ)": 24.0}, {"member": "n = 2", "note": "[Ce(C₆H₄O₂)(H₂O)₇]⁺ + C₆H₄O₂²⁻ ⇌ [Ce(C₆H₄O₂)₂(H₂O)₄]⁻ + 3 H₂O.", "ωB97M-V": 17.1, "PBE0-D3(BJ)": 18.3, "r²SCAN-D4": 17.6, "LC-ωPBE-D3(BJ)": 18.5}, {"member": "n = 3", "note": "[Ce(C₆H₄O₂)₂(H₂O)₄]⁻ + C₆H₄O₂²⁻ ⇌ [Ce(C₆H₄O₂)₂(C₆H₅O₂)(OH)]³⁻ + 3 H₂O.", "ωB97M-V": 14.1, "PBE0-D3(BJ)": 12.9, "r²SCAN-D4": 12.8, "LC-ωPBE-D3(BJ)": 15.0}], "agreement": {"margin": 0.5, "all methods": {"on_each_member's_sign": {"agree": 3, "disagree": 0}, "on_each_pair's_order": {"agree": 3, "disagree": 0}}, "PBE0-D3(BJ) against ωB97M-V": {"on_each_member's_sign": {"agree": 3, "disagree": 0}, "on_each_pair's_order": {"agree": 3, "disagree": 0}, "mean_difference": -0.0333, "mean_absolute_difference_as_percent_of_the_mean_size": 4.5, "mean_absolute_difference_in_changes_between_members_as_percent_of_their_mean_size": 23.8}, "r²SCAN-D4 against ωB97M-V": {"on_each_member's_sign": {"agree": 3, "disagree": 0}, "on_each_pair's_order": {"agree": 3, "disagree": 0}, "mean_difference": 0.0333, "mean_absolute_difference_as_percent_of_the_mean_size": 4.9, "mean_absolute_difference_in_changes_between_members_as_percent_of_their_mean_size": 21.8}, "LC-ωPBE-D3(BJ) against ωB97M-V": {"on_each_member's_sign": {"agree": 3, "disagree": 0}, "on_each_pair's_order": {"agree": 3, "disagree": 0}, "mean_difference": 0.7, "mean_absolute_difference_as_percent_of_the_mean_size": 4.5, "mean_absolute_difference_in_changes_between_members_as_percent_of_their_mean_size": 15.8}}}, {"quantity": "the product's shortest bond from the centre to that ligand, in Å", "methods_and_checks": ["B3LYP-D4 in C-PCM water, with no outer waters. Each species' form was chosen by ωB97M-V, allowing for outer waters, and so needn't be its lowest without them, or in another method."], "members": [{"member": "n = 1", "note": "In [Ce(C₆H₄O₂)(H₂O)₇]⁺.", "B3LYP-D4": 2.397}, {"member": "n = 2", "note": "In [Ce(C₆H₄O₂)₂(H₂O)₄]⁻.", "B3LYP-D4": 2.338}, {"member": "n = 3", "note": "In [Ce(C₆H₄O₂)₂(C₆H₅O₂)(OH)]³⁻.", "B3LYP-D4": 2.407}]}]}